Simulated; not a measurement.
{"formula": "CrNi14Al", "space_group": "P4/mmm", "property": "electric field gradients and quadrupole couplings", "method": {"name": "r²SCAN", "program": "our DFT code", "known_error": "In our tests on 74 crystals, none a known magnet or with a U, 83 quadrupole couplings lay typically 10% from the measured ones, but small ones can be far off, and in four salts with nearly degenerate d orbitals Fe's Mössbauer splittings were mostly 1.6 to 3 times too large."}, "notes": ["The gradients are for atoms at rest. Vzz is the tensor's principal value of largest size. A coupling is the size of eQVzz/h, for the isotope's tabulated quadrupole moment Q (Stone, IAEA, INDC(NDS)-0833, 2021). A site's number counts its element's sites in the structure's order.", "The gradients are those of the magnetic state, whose order, uneven filling of the orbitals or slight distortion can give a site a gradient or an asymmetry that the structure's symmetry forbids. Where it makes a site's atoms differ, the largest is given. An NQR line leaves out the hyperfine field of that order, which would split it.", "The remaining notes are on the crystal's structure and ground state.", "r²SCAN puts the magnetic metals Cr, Fe and Co too low in energy beside many of their compounds, so one that has been made can seem unstable, most of all where that element is among its competing phases.", "r²SCAN can give a metal moments that are too large, or that the real one lacks, and can choose the wrong order."], "caution": "Some of these results are doubtful; see the notes after them.", "structure": {"cell": {"a": 4.953, "c": 7.03}, "sites": [["Cr", "1a", 0, 0, 0], ["Ni", "1b", 0, 0, 0.5], ["Ni", "1d", 0.5, 0.5, 0.5], ["Ni", "2e", 0, 0.5, 0.5], ["Ni", "2f", 0, 0.5, 0], ["Ni", "8r", 0.2497, 0.2497, 0.2543], ["Al", "1c", 0.5, 0.5, 0]], "relaxed_in": "r²SCAN", "starting_structure": "a calculated one from the Alexandria database"}, "values": {"sites": {"Cr": {"Vzz_1e21_V_per_m2": -0.24, "asymmetry": 0.0, "isotope": "53Cr", "quadrupole_coupling_size_MHz": 0.882, "highest_NQR_line_MHz": 0.441}, "Ni1": {"Vzz_1e21_V_per_m2": 3.34, "asymmetry": 0.0, "isotope": "61Ni", "quadrupole_coupling_size_MHz": 13.1, "highest_NQR_line_MHz": 6.54}, "Ni2": {"Vzz_1e21_V_per_m2": -0.31, "asymmetry": 0.0, "isotope": "61Ni", "quadrupole_coupling_size_MHz": 1.22, "highest_NQR_line_MHz": 0.608}, "Ni3": {"Vzz_1e21_V_per_m2": -1.52, "asymmetry": 0.51, "isotope": "61Ni", "quadrupole_coupling_size_MHz": 5.96, "highest_NQR_line_MHz": 3.11}, "Ni4": {"Vzz_1e21_V_per_m2": -1.87, "asymmetry": 0.02, "isotope": "61Ni", "quadrupole_coupling_size_MHz": 7.33, "highest_NQR_line_MHz": 3.67}, "Ni5": {"Vzz_1e21_V_per_m2": 1.06, "asymmetry": 0.13, "isotope": "61Ni", "quadrupole_coupling_size_MHz": 4.14, "highest_NQR_line_MHz": 2.08}, "Al": {"Vzz_1e21_V_per_m2": -0.03}}}, "ground_state": {"method": "r²SCAN", "program": "our DFT code", "energy_above_hull_meV_per_atom": 21, "magnetic_order": "ferrimagnetic"}, "notes_on_the_results": {"notes": ["By Löwdin's projections, Al's p orbital along the axis of Vzz holds 0.93 electrons, and the two across it 0.92 each on average. These counts move charge from anions to cations, so they compare only between sites with like neighbours, and to about 0.03 electron. In our tests an imbalance of under 0.2 electron followed the gradient poorly.", "The gradient at Ni1, Ni2, Ni3, Ni4 and Ni5 is less sure than the known error says. In our repeats of gradients over 0.3 × 10²¹ V/m² that passed our other checks, our DFT code's and VASP's sizes differed by over a quarter at 17 of 48 sites of Ni and 12 of 44 of Ir, against 4% of all others.", "At Cr, Ni1, Ni2, Ni3, Ni4 and Ni5, a coarser mesh of k-points may change the gradient by up to a quarter, or by 0.04 × 10²¹ V/m² where it is small.", "At Al the asymmetry comes out as 0.00, with Vzz along c, and 27Al's coupling and highest NQR line as 0.098 and 0.029 MHz. Only Vzz is given as a value, and it shows only that the gradient is near zero, since in a metal so small a one may be mostly the k-mesh's noise."]}, "run_times": {"this_property": ["Our DFT code, r²SCAN single point with electric field gradients, 2 runs (16 atoms, spin-polarised): 58 s (490 k-points) and 1.9 min (1,134 k-points) on 16 vCPUs (Intel Xeon).", "Our DFT code, r²SCAN single point (16 atoms, 1,210 k-points, spin-polarised): 68 s on 16 vCPUs (AMD EPYC).", "Together these used 63 vCPU-minutes."]}}